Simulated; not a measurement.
{"formula": "Mn6AlGe", "space_group": "Pm-3", "property": "relaxed structure and formation energy", "method": {"name": "r²SCAN", "program": "dft", "known_error": "On magnetic metals in our tests, it missed measured formation enthalpies by 0.08 eV per atom and volumes by 2% on average. Its competing phases and elements may have used any of our builds. Put on one zero, their energies agreed within 0.13 meV per atom in nine of ten, but about one magnetic run in fifty ended in another state."}, "notes": ["A learned potential took the relaxation's first steps, and DFT finished it. No distortion of lower symmetry was looked for, except any that an order of spins or orbitals brings, so the crystal may be unstable against one.", "The hull is built from a list of measured and predicted phases of these elements, in the same method. Most of those were relaxed by a learned potential and then loosely by DFT, which in a few left the potential's cell as it was.", "In our tests the cohesive energies of 22 transition metals missed by 0.4 eV per atom on average, and a compound carries its elements' errors in proportion.", "The states at the Fermi level are averaged over about 0.1 eV.", "The formation energy is relative to antiferromagnetic δ-Mn (lower in r²SCAN than its usual form), fcc Al and diamond Ge.", "r²SCAN can give a metal moments that are too large, or that the real one lacks, and can choose the wrong order.", "r²SCAN's large moments on Mn made several metals' volumes over 5% too large in our tests."], "caution": "Some of these results are doubtful; see the notes after them.", "structure": {"cell": {"a": 4.842}, "sites": [["Mn", "6f", 0.2583, 0, 0.5], ["Al", "1a", 0, 0, 0], ["Ge", "1b", 0.5, 0.5, 0.5]], "relaxed_in": "r²SCAN", "before_relaxation": {"source": "a guess, made by putting other elements into another crystal's structure, and relaxing or resizing it with learned potentials", "space_group": "Pm-3", "cell": {"a": 4.527}, "sites": [["Mn", "6f", 0.2491, 0, 0.5], ["Al", "1a", 0, 0, 0], ["Ge", "1b", 0.5, 0.5, 0.5]]}}, "values": {"formation_energy_eV_per_atom": -0.096, "energy_above_hull_meV_per_atom": 74, "cohesive_energy_eV_per_atom": 3.45, "band_gap_eV": 0.0, "states_at_fermi_level_per_eV_per_atom": 0.56, "unenhanced_sommerfeld_coefficient_mJ_per_K2_per_mol_of_atoms": 1.32, "density_g_per_cm3": 6.28, "volume_Å3_per_atom": 14.19, "magnetic_order": "antiferromagnetic", "kind_of_order_is_decided_in_this_method": true, "net_moment_μB_per_formula_unit": 0.0, "dimensions_of_bonding": 3, "is_polar": false, "nearest_neighbours_Å": {"Mn–Mn": 2.34, "Mn–Ge": 2.69, "Mn–Al": 2.72}, "neighbours": {"Mn": "10 Mn (1 at 2.34, 1 at 2.50 and 8 at 2.97 Å), 2 Ge at 2.69 Å and 2 Al at 2.72 Å", "Al": "12 Mn at 2.72 Å [icosahedron]", "Ge": "12 Mn at 2.69 Å [distorted icosahedron]"}, "lowest_mixture_of_other_formulas": [{"formula": "Mn3Al", "space_group": "I4/mmm", "share_of_atoms": 0.5, "formation_energy_eV_per_atom": -0.186, "structure_is_from": "our own calculations"}, {"formula": "Mn5Ge2", "space_group": "Ibam", "share_of_atoms": 0.292, "formation_energy_eV_per_atom": -0.169, "structure_is_from": "the Materials Project"}, {"formula": "Mn4Ge", "space_group": "I4/m", "share_of_atoms": 0.208, "formation_energy_eV_per_atom": -0.132, "structure_is_from": "our own calculations"}], "energy_above_that_mixture_meV_per_atom": 74}, "notes_on_the_results": {"notes": ["Another structure of this formula, one built by analogy with a form of Ni₆AlGe, in space group P4/mmm, lies 41 meV per atom below the crystal. That structure has a formation energy of −0.137 eV per atom and 13.9 Å³ per atom, and is listed with 8 atoms in its primitive cell. On its own mesh of k-points, that structure's gap is zero in r²SCAN.", "In its magnetic order, a distortion strains the crystal by up to 0.6% and shifts atoms by up to 0.02 Å, which is averaged out in the structure that is given."]}, "run_times": {"relaxation_and_ground_state": ["The learned potential PET-OMat, first guess at the structure, which DFT may not use (8 atoms): 12 s on 4 vCPUs (AMD EPYC).", "r²SCAN single point, 7 runs (8 atoms, spin-polarised): from 7 s (5×5×5 k-mesh) to 30 s (432 k-points, light settings) on 4 vCPUs (AMD EPYC), summing to 2.0 min.", "r²SCAN single point, 9 runs (spin-polarised): from 8 s (16 atoms, 6×6×6 k-mesh, light settings) to 21 s (16 atoms, 216 k-points, light settings) on 16 vCPUs (AMD EPYC), summing to 2.0 min.", "r²SCAN relaxation, 6 runs (spin-polarised): from 7 s (8 atoms, 432 k-points, 2 steps) to 35 s (16 atoms, 6×6×6 k-mesh, 7 steps) on 16 vCPUs (AMD EPYC), summing to 2.3 min.", "r²SCAN single point with band energies (16 atoms, 432 k-points, bands at 172 k-points, spin-polarised): 34 s on 16 vCPUs (AMD EPYC).", "Together these used 87 vCPU-minutes."]}}